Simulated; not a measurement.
{"formula": "Ba4LaBi3O12", "space_group": "Im-3m", "property": "optical response and colour of a metal", "method": {"name": "r²SCAN", "program": "dft", "known_error": "In our tests on 21 metals, its reflectance near 633 nm missed the measured one by 4 percentage points in the median, but by 19 to 28 in copper, TiN and AuAl₂, and in an earlier test by 38 in VN."}, "notes": ["The spectrum is that of independent particles, without local fields or spin–orbit coupling. The free electrons' damping isn't calculated, but taken as 0.1 eV. The transitions between bands are smeared by 0.1 eV, and their lifetimes, which would smooth peaks and dips, are left out.", "A reflectance is a flat surface's at normal incidence, and the colour is that of its mirror reflection in daylight. They and ε are means over polarisations. The film is free-standing and has that mean ε, and the sunlight is AM1.5G. The sphere is far smaller than the wavelength, and a value for a range is a mean over photon energy.", "r²SCAN misplaces the f levels of La, so the transitions from or to them are unreliable.", "The lowest plasmon is taken as the first energy at which ε₁ rises through zero with an ε₂ under 2, or under 5 if that zero is sharp. The strongest peak of energy loss can lie far higher."], "caution": "The crystal's structure or ground state is in some doubt; see the notes after the results.", "structure": {"cell": {"a": 8.804}, "sites": [["Ba", "8c", 0.25, 0.25, 0.25], ["La", "2a", 0, 0, 0], ["Bi", "6b", 0, 0.5, 0.5], ["O", "12d", 0.25, 0, 0.5], ["O", "12e", 0.2606, 0, 0]], "relaxed_in": "r²SCAN", "starting_structure": "a calculated one from the Alexandria database"}, "values": {"unscreened_plasma_energy_of_free_electrons_eV": 1.78, "lowest_plasmon_eV": 1.0, "interband_onset_eV": null, "width_of_clear_window_above_plasmon_eV": 0.57, "reflectance_percent": {"450 nm": 17, "550 nm": 18, "633 nm": 16, "650 nm": 17}, "permittivity_at_633_nm": {"ε1": 4.6, "ε2": 2.3}, "interband_ε2": {"0.5 eV": 7.0, "0.75 eV": 1.8, "1 eV": 0.61, "1.25 eV": 0.32, "1.5 eV": 0.77, "2 eV": 2.1, "3 eV": 2.7, "5 eV": 2.1}, "colour_CIELAB": {"L*": 49, "a*": -4, "b*": 1, "C*": 4}, "sunlight_absorbed_by_an_opaque_piece_percent": 79, "daylight_through_a_10_nm_film_percent": 75, "absorption_of_a_small_sphere_in_water_um2_per_um3": {"400 to 700 nm": 10, "700 to 1350 nm": 3.7}, "mean_interband_ε2_from_800_to_2500_nm": 1.4}, "ground_state": {"method": "r²SCAN", "program": "dft", "energy_above_hull_meV_per_atom": 68, "magnetic_order": "none"}, "notes_on_the_results": {"notes": ["With the transitions between bands, the lowest plasmon lies at 1.00 eV, where the mean ε₁ rises through zero and ε₂, with the free electrons' part, is 0.92.", "Up to 8 eV, the mean ε₂ of the transitions between bands has local peaks of 3.2 at 2.5 eV, 2.6 at 4.8 eV and 5.6 at 6.9 eV. It is already over 1 at 0.3 eV, the lowest energy that is looked at, so no onset is given. But it falls under 1 higher up. Counting only energies below 5 eV, it stays there longest from 0.88 eV, and that stretch ends at 1.57 eV. It stays under 1 from the plasmon up to 1.57 eV, which is a clear window of 0.57 eV.", "Between 0.5 and 5 eV, a small sphere of it in water absorbs with its most prominent peak at 0.82 eV, where its cross-section for each volume is 44 μm² per μm³ and ε is −3.0 + 1.9i. The sphere's plasmon needs ε₁ near −3.5 and a small ε₂.", "The remaining notes are on the crystal's structure and ground state.", "The ground state's Fermi level lies about 1.1 eV above a gap of about 0.8 eV, with 2 electrons between them for every 20 atoms.", "By the formula's charges, its Bi has a partly filled s shell, so in the real crystal those ions may split into two valences and open a gap. In our tests BaBiO₃, SrBiO₃ and BiO₂ were metals with one Bi site, but had gaps in lower forms with two."]}, "run_times": {"this_property": ["r²SCAN single point with independent-particle optics (20 atoms, 6×6×6 k-mesh, 218 bands, k·p interpolation between the k-points): 2.3 min on 4 vCPUs (Intel Xeon)."]}}